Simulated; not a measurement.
{"formula": "WC", "space_group": "P-6m2", "property": "dilute substitutional solute", "of": {"solute": "Cr"}, "method": {"name": "r²SCAN supercell, relaxed in a fixed cell and corrected for its strain", "program": "dft", "known_error": "In pure non-magnetic metals, plain r²SCAN missed 22 measured heats of solution by 0.13 eV on average and up to 0.5, 32 changes of volume by 0.6 Å³ and up to 3.8, with transition metals' the worst, and 18 bindings with a vacancy by 0.07 eV and up to 0.2, and all three heats at saturation were 0.3 to 0.7 eV too high; no compound was checked."}, "notes": ["One atom of Cr took the place of one of W or C in a supercell of 64 atoms that repeats every 9.6 Å, and the atoms were relaxed in the fixed cell. Each of two unlike sites was calculated.", "No site between the atoms was calculated. Each relaxation kept its starting symmetry, so a lower form with less would have been missed. Zero-point motion and the entropy of vibrations are left out.", "The values leave out spin–orbit coupling."], "structure": {"cell": {"a": 2.912, "c": 2.836}, "sites": [["W", "1a", 0, 0, 0], ["C", "1d", "1/3", "2/3", 0.5]], "relaxed_in": "r²SCAN", "starting_structure": "a measured one from the Crystallography Open Database"}, "values": {"replaces": "W", "heat_of_solution_from_its_element_eV": 0.67, "chemical_potential_of_the_replaced_atom_for_that_heat_from_its_element_eV": -0.35, "heat_of_solution_at_saturation_eV": 0.67, "change_of_volume_Å3_per_solute_atom": -3.6}, "ground_state": {"method": "r²SCAN", "program": "dft", "energy_above_hull_meV_per_atom": 0, "magnetic_order": "none"}, "notes_on_the_results": {"notes": ["Its heat of solution on W is 0.67 eV, counted from antiferromagnetic bcc Cr (space group Im-3m). That is for the growth of the host that favours the solute most, with a chemical potential, counted from the element at 0 K, of −0.35 eV for W, in equilibrium with elemental C. It would be 7.57 eV on C, in the growth that favours each. None of the compounds of Cr that were calculated would form first in that growth, so the heat at saturation is the same. The higher that is, the less dissolves. r²SCAN puts the magnetic metal Cr too low in energy beside many of its compounds, so a heat that is counted from it may be some tenths of an eV too high, above all where the solute loses its moment.", "Relaxing moves the nearest atoms: 6 C by 0.03 Å inwards on average. By the cell's stress and the host's bulk modulus, each atom of Cr would shrink the crystal by 3.6 Å³, or 35% of a mean atom's volume. For the fixed cell's strain, 0.02 eV has been taken off its energy there. The Cr has next to no moment."]}, "run_times": {"this_property": ["Choice of a supercell: 3 s on 16 vCPUs (AMD EPYC).", "r²SCAN single point, 3 runs (2 atoms, 6,912 k-points): 9 to 16 s each on 4 vCPUs (Intel Xeon), summing to 40 s.", "r²SCAN single point, 4 runs (64 atoms): from 56 s (3×3×3 k-mesh, spin-polarised) to 2.0 min (6×6×6 k-mesh) on 16 vCPUs (AMD EPYC), summing to 6.0 min.", "r²SCAN relaxation in a fixed cell, 4 runs (64 atoms, 3×3×3 k-mesh): from 27 s (4 steps) to 74 s (11 steps) on 16 vCPUs (AMD EPYC), summing to 3.0 min.", "Together these used 2.5 vCPU-hours.", "Its runs, timed or not, include those on the perfect crystal, but not any shared ones behind its elements' energies and its competing phases."]}}